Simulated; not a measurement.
{"formula": "FeVTe2", "space_group": "Pmna", "property": "Bader charges", "method": {"name": "r²SCAN+rVV10, with Bader's analysis of the density", "program": "our DFT code", "known_error": "In our tests on over 100 crystals, our DFT code's and VASP's mean charges of an element differed by 0.01 e in the median, and by about 0.3 e at most, in perchlorates, where our DFT code's match a calculation with all the electrons."}, "notes": ["Sites are numbered by element in the order of the structure's list, and are given only where an element's atoms differ by 0.05 e or more.", "A Bader charge is not an oxidation state: in a salt it's usually smaller, and in an alloy it also counts how the atoms share the space.", "Our own script averages the atoms' charges, and gives any maximum of the density on a bond between two like atoms of a non-metal or metalloid to those atoms.", "Electrons between the atoms, as in an electride, count as an atom's unless the density has a maximum there.", "The values leave out spin–orbit coupling.", "The remaining notes are on the crystal's structure and ground state.", "The ground state's band edges weren't searched for again with spin–orbit coupling, so its gap with that may be too wide. The ground state's two gaps alone don't show whether spin–orbit coupling has inverted the bands.", "r²SCAN+rVV10 can give a metal moments that are too large, or that the real one lacks, and can choose the wrong order.", "r²SCAN puts the magnetic metals Cr, Fe and Co too low in energy beside many of their compounds, so this crystal's energy above the hull may be too high."], "caution": "The crystal's structure or ground state is in some doubt; see the notes after the results.", "values": {"mean_charges_e": {"Fe": 0.26, "V": 1.03, "Te": -0.65}, "charges_of_unlike_sites_e": {"Te1": -0.69, "Te2": -0.61}, "mean_basin_volumes_Å3": {"Fe": 12.8, "V": 12.1, "Te": 35.0}}, "structure": {"cell": {"a": 8.192, "b": 7.273, "c": 6.369}, "sites": [["Fe", "4h", 0, 0.1178, 0.1254], ["V", "4e", 0.2951, 0, 0], ["Te", "4g", 0.25, 0.3099, 0.25], ["Te", "4h", 0, 0.2162, 0.7274]], "relaxed_in": "r²SCAN+rVV10", "starting_structure": "a calculated one from the Open Quantum Materials Database"}, "ground_state": {"method": "r²SCAN+rVV10", "program": "our DFT code", "energy_above_hull_meV_per_atom": 67, "magnetic_order": "antiferromagnetic", "kind_of_order_is_decided_in_this_method": false}, "notes_on_the_results": {"notes": ["The remaining notes are on the crystal's structure and ground state.", "Another structure of this formula, one from Alexandria in space group P2_1/c, lies 19 meV per atom below the crystal.", "The magnetic order is undecided, since the lowest states are too close to rank with confidence.", "The ground state's bands, in r²SCAN+rVV10, touch or overlap only slightly, and that functional can close a real gap."]}, "run_times": {"this_property": ["Our DFT code, r²SCAN+rVV10 single point with Bader charges (32 atoms, 120 k-points, spin-polarised): 2.4 min on 16 vCPUs (AMD EPYC)."]}}